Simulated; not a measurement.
{"formula": "Mo2N", "space_group": "I4_1/amd", "property": "Raman spectrum", "method": {"name": "harmonic modes at Γ, from force constants by perturbation theory in r²SCAN", "program": "The DFT code, with our own scripts for the modes and their symmetries", "known_error": "In our tests on 8 metals, half of 23 measured Raman lines were met within 2.1%, but three were 13 to 15% off."}, "notes": ["The lines' areas aren't calculated.", "The k-points can move a metal's low modes far: in our tests a denser mesh raised one by half in one metal, and made a large imaginary one real in another.", "Wavevectors q are in the reciprocal axes of the conventional cell.", "The remaining notes are on the crystal's structure and ground state.", "A real form can lie above another if it is made at high pressure or temperature. DFT can also misrank two forms, as r²SCAN puts rutile above anatase, and hcp Co above bcc."], "caution": "Some of these results are doubtful; see the notes after them.", "values": {"lines_allowed_by_symmetry": 6, "strongest_line_cm-1": null, "strongest_line_percent_of_area": null, "strongest_line_efficiency_1e-9_per_cm_per_sr": null, "total_efficiency_1e-9_per_cm_per_sr": null, "lines": [{"frequency_cm-1": 65, "symmetry": "B1g", "kinetic_energy_and_motion": "Mo 92%"}, {"frequency_cm-1": 108, "symmetry": "Eg", "kinetic_energy_and_motion": "Mo 99%"}, {"frequency_cm-1": 179, "symmetry": "Eg", "kinetic_energy_and_motion": "Mo 87%"}, {"frequency_cm-1": 222, "symmetry": "A1g", "kinetic_energy_and_motion": "Mo 100%"}, {"frequency_cm-1": 369, "symmetry": "Eg", "kinetic_energy_and_motion": "N 86%; stretches Mo–N"}, {"frequency_cm-1": 586, "symmetry": "B1g", "kinetic_energy_and_motion": "N 92%; stretches Mo–N"}], "optical_modes_by_where_symmetry_allows_them": {"Raman": "A1g + 2B1g + 3Eg", "infrared": "A2u + 2Eu", "neither Raman nor infrared": "B2u"}}, "structure": {"origin_choice": 2, "cell": {"a": 4.256, "c": 7.92}, "sites": [["Mo", "8e", 0, 0.25, 0.1389], ["N", "4a", 0, 0.75, 0.125]], "relaxed_in": "r²SCAN", "starting_structure": "a measured one from the Crystallography Open Database"}, "ground_state": {"method": "r²SCAN", "program": "dft", "energy_above_hull_meV_per_atom": 44, "magnetic_order": "none"}, "notes_on_the_results": {"notes": ["In r²SCAN the crystal has no gap, so any laser would be in resonance.", "Its harmonic spectrum, by frozen waves, has a mode of 56i cm⁻¹ at q = (1/2, 1/2, 0), so the crystal may distort at 0 K, and all of this is for the undistorted structure.", "The remaining notes are on the crystal's structure and ground state.", "Another structure of this formula, one built by analogy with a form of Tc₂N, in space group P6_3/mmc, lies 25 meV per atom below the crystal."]}, "run_times": {"this_property": ["r²SCAN DFPT Γ-point phonons with their ground state (6 atoms, 1,152 k-points): 95 s on 16 vCPUs (AMD EPYC)."]}}